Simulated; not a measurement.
{"formula": "Sr5FeMo4O15", "space_group": "P1", "property": "orbital make-up of the electronic states", "method": {"name": "r²SCAN+U (U = 2.5 eV on Fe and 2.7 eV on Mo), with Löwdin's projections of the states", "program": "our DFT code", "known_error": "In our tests on eleven compounds of Cr to Ni, VASP's U, which acts on other orbitals than our DFT code's, gave the d states 1 to 9 points more of the valence edge, in one made the lowest empty state another band's, and moved the d states' centre up by up to 0.4 eV and the anion's p down by up to 0.6 in the five where those were compared, while another choice of orbitals often changes a share by 10 to 60% of itself."}, "notes": ["Our DFT code projects the states on free atoms' orbitals, made orthogonal by Löwdin's method, and our own script averages over energy, so counts and shares are approximate.", "A shell's centre is the mean energy of the middle 80% of its filled states, over all its element's atoms, and its marks are the means around their 10% and 90% points. Its count includes its share of the bonds, so a formally empty shell has one too.", "What a shell has below the lowest energy that is counted, as in the 2s bands of N, O and F, is left out, so its count can be short.", "Energies are from the valence-band top, and states are counted down to −12 eV. A shell may have gaps between its marks, so its centre is a mean and needn't be a level. Weight in a distant band can pull a mark far out, and the centre too.", "The U lowers the filled states of the shell that it acts on and raises the empty ones, so these figures depend on its size.", "The shares of the highest filled and the lowest empty state are means over any states that are degenerate with them. Those within 0.3 eV can differ, since a flatter band nearby can outweigh that state.", "The rest of the states lies in shells that aren't named, such as most elements' outer s, or in no orbital, as between the atoms. Most metals' empty p shells aren't projected on, so their neighbours' counts and shares take in part of that weight.", "The empty d shell of Sr is projected on for the shares, and not for the counts.", "The d shell of Sr is wide enough to take in part of the neighbours' states, so its weight in the filled states can be too high.", "The remaining notes are on the crystal's structure and ground state.", "The gap in r²SCAN+U may be too narrow, but a U on Mo or W can also open a gap in a crystal that is really a metal.", "r²SCAN+U can choose the wrong magnetic order, or give one to a crystal that really has none.", "With a U, an order of the d orbitals can distort a crystal far more than it really does."], "caution": "The crystal's structure or ground state is in some doubt; see the notes after the results.", "structure": {"cell": {"a": 5.603, "b": 6.922, "c": 8.972, "alpha": 74.31, "beta": 71.9, "gamma": 89.58}, "sites": [["Sr", "1a", 0, 0, 0], ["Sr", "1a", 0.19, 0.7935, 0.6219], ["Sr", "1a", 0.4032, 0.6024, 0.2022], ["Sr", "1a", 0.6022, 0.3908, 0.8129], ["Sr", "1a", 0.7939, 0.1873, 0.4192], ["Fe", "1a", 0.5899, 0.8951, 0.8144], ["Mo", "1a", 0.0015, 0.4961, 0.0117], ["Mo", "1a", 0.2027, 0.2918, 0.6107], ["Mo", "1a", 0.396, 0.0948, 0.2111], ["Mo", "1a", 0.7965, 0.6952, 0.4115], ["O", "1a", 0.036, 0.5153, 0.4967], ["O", "1a", 0.0566, 0.9212, 0.2913], ["O", "1a", 0.0997, 0.3932, 0.8131], ["O", "1a", 0.2396, 0.3201, 0.0999], ["O", "1a", 0.2868, 0.7053, 0.9079], ["O", "1a", 0.2962, 0.1875, 0.4095], ["O", "1a", 0.3874, 0.0833, 0.7116], ["O", "1a", 0.5078, 0.9941, 0.0142], ["O", "1a", 0.5267, 0.4704, 0.5243], ["O", "1a", 0.5359, 0.8559, 0.3347], ["O", "1a", 0.7091, 0.7894, 0.6007], ["O", "1a", 0.7291, 0.2757, 0.1258], ["O", "1a", 0.7835, 0.6814, 0.9151], ["O", "1a", 0.8887, 0.6008, 0.2192], ["O", "1a", 0.8913, 0.1029, 0.7037]], "relaxed_in": "r²SCAN+U (U = 2.5 eV on Fe and 2.7 eV on Mo)", "starting_structure": "a calculated one from the Materials Project"}, "values": {"filled_shells": {"Fe 3d": {"electrons_per_atom": 5.7, "centre_eV": -6.77, "lower_mark_eV": -8.1, "upper_mark_eV": -2.8}, "Mo 4d": {"electrons_per_atom": 3.7, "centre_eV": -4.47, "lower_mark_eV": -6.8, "upper_mark_eV": -0.3}, "O 2p": {"electrons_per_atom": 5.1, "centre_eV": -4.08, "lower_mark_eV": -6.4, "upper_mark_eV": -2.2}}, "shares_within_0.3_eV_of_the_valence_band_top_percent": {"Mo 4d": 52, "O 2p": 41, "Sr 4d": 3, "Fe 3d": 2, "the rest": 3}, "shares_within_0.3_eV_of_the_conduction_band_bottom_percent": {"Mo 4d": 54, "O 2p": 22, "Fe 3d": 18, "Sr 4d": 3, "the rest": 3}, "shares_of_the_highest_filled_state_percent": {"Mo 4d": 50, "O 2p": 46, "Sr 4d": 1, "the rest": 3}, "shares_of_the_lowest_empty_state_percent": {"Mo 4d": 67, "O 2p": 26, "Sr 4d": 3, "the rest": 4}}, "ground_state": {"method": "r²SCAN+U", "program": "our DFT code", "energy_above_hull_meV_per_atom": 11, "magnetic_order": "antiferromagnetic"}, "notes_on_the_results": {"notes": ["The remaining notes are on the crystal's structure and ground state.", "The crystal's relaxation began in space group C2/m with 25 atoms in the primitive cell, and didn't keep that symmetry.", "The electrons with a U may settle in several states, and this is the lowest that a search found in this cell."]}, "run_times": {"this_property": ["Our DFT code, r²SCAN+U single point with density of states, 2 runs (50 atoms, 4×4×4 k-mesh, 7×7×7 k-mesh for the density of states, spin-polarised): 35 to 38 min each on 16 vCPUs (AMD EPYC).", "Of these, the runs added for the analysis of the shells (methods run: r²SCAN+U) used 9.3 vCPU-hours.", "Of these, the runs added for the analysis of the band edges (methods run: r²SCAN+U) used 10 vCPU-hours.", "A calculation may also rest on runs that weren't added for it."]}}